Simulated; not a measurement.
{"formula": "MgSnVF6", "space_group": "P-31c", "property": "phonon spectrum", "method": {"name": "harmonic phonons by finite displacements in r²SCAN+U", "program": "Our DFT code for the forces and phonopy 4.13 for the interpolation, with our own scripts for the force constants and sums", "known_error": "In our tests of r²SCAN, 11 of 136 crystals with a measured structure had an imaginary mode, and in 7 crystals whose lowest mode was at 20i to 73i cm⁻¹, VASP's lay within 9 cm⁻¹ of it."}, "notes": ["The force constants are from frozen waves at 4 distinct wavevectors, on a superlattice that is at least 10 Å across.", "The LO–TO splitting is from Born charges and ε∞ found by perturbation theory in our DFT code with PBEsol+U, on the crystal as relaxed in PBEsol+U, with a U of 2.4 eV on V, so the longitudinal modes and the highest frequency are less sure than the rest.", "The optical frequencies at Γ are without the shift of the longitudinal modes.", "The zone's boundary is listed only where a wave doubles the cell.", "The dispersion's lines are in the reciprocal axes of the conventional cell, and run from Γ up to the wave that doubles the primitive cell. A point with * is interpolated, which is least sure for the lowest branches, and can make a real mode imaginary. At ζ = 0 the longitudinal modes have their shift for that direction.", "A negative frequency is an imaginary one.", "The values leave out spin–orbit coupling.", "The remaining notes are on the crystal's structure and ground state.", "In our tests on five chlorides and bromides, the gap in r²SCAN with a U was up to 1.5 eV too narrow. We have tested no fluoride, whose gap may be several eV too narrow.", "r²SCAN+U can choose the wrong magnetic order, or give one to a crystal that really has none."], "caution": "Some of these results are doubtful; see the notes after them.", "values": {"has_imaginary_modes": true, "most_imaginary_frequency_cm-1": -26, "most_imaginary_at": "M", "highest_frequency_cm-1": 518, "optical_frequencies_at_gamma_cm-1": [76, 80, 80, 85, 85, 96, 106, 106, 114, 120, 120, 135, 140, 140, 161, 164, 194, 194, 194, 210, 210, 211, 229, 229, 242, 273, 273, 285, 285, 307, 307, 314, 314, 333, 333, 379, 379, 381, 381, 386, 389, 392, 395, 395, 415, 415, 426, 430, 430, 436, 515], "highest_longitudinal_frequency_at_gamma_cm-1": 518, "frequencies_at_zone_boundary_cm-1": {"M": [-26, 37, 55, 69, 77, 80, 87, 90, 92, 94, 98, 114, 117, 120, 132, 132, 150, 169, 170, 171, 172, 195, 201, 203, 214, 231, 238, 257, 263, 273, 286, 291, 299, 307, 316, 329, 349, 350, 365, 366, 385, 385, 386, 389, 393, 399, 412, 417, 420, 434, 437, 451, 464, 507], "A": [45, 45, 45, 45, 63, 63, 103, 103, 103, 103, 108, 108, 130, 130, 130, 130, 166, 166, 187, 187, 204, 204, 204, 204, 238, 238, 247, 247, 247, 247, 296, 296, 296, 296, 326, 326, 326, 326, 379, 379, 389, 389, 389, 389, 391, 391, 423, 423, 423, 423, 431, 431, 515, 515], "L": [55, 55, 60, 60, 67, 67, 81, 81, 93, 93, 109, 109, 131, 131, 134, 134, 166, 166, 171, 171, 180, 180, 190, 190, 223, 223, 248, 248, 274, 274, 285, 285, 301, 301, 328, 328, 343, 343, 367, 367, 376, 376, 392, 392, 399, 399, 413, 413, 428, 428, 444, 444, 487, 487]}, "dispersion_cm-1": {"(ζ, 0, 0)": {"ζ = 0": [0, 0, 0, 76, 80, 80, 85, 85, 96, 106, 114, 120, 120, 135, 140, 140, 151, 161, 164, 194, 194, 194, 210, 210, 211, 229, 242, 253, 273, 278, 285, 285, 307, 307, 314, 317, 333, 333, 379, 379, 381, 386, 389, 392, 394, 395, 395, 415, 426, 430, 430, 436, 515, 518], "ζ = 1/4*": [15, 49, 59, 75, 79, 85, 85, 89, 93, 97, 116, 120, 121, 126, 126, 132, 146, 150, 165, 174, 193, 193, 208, 214, 218, 230, 250, 253, 262, 272, 282, 292, 293, 304, 314, 327, 334, 337, 369, 375, 376, 382, 384, 390, 396, 402, 416, 421, 424, 427, 439, 457, 479, 513], "ζ = 1/2": [-26, 37, 55, 69, 77, 80, 87, 90, 92, 94, 98, 114, 117, 120, 132, 132, 150, 169, 170, 171, 172, 195, 201, 203, 214, 231, 238, 257, 263, 273, 286, 291, 299, 307, 316, 329, 349, 350, 365, 366, 385, 385, 386, 389, 393, 399, 412, 417, 420, 434, 437, 451, 464, 507]}, "(ζ, ζ, 0)": {"ζ = 0": [0, 0, 0, 76, 80, 80, 85, 85, 96, 106, 114, 120, 120, 135, 140, 140, 151, 161, 164, 194, 194, 194, 210, 210, 211, 229, 242, 253, 273, 278, 285, 285, 307, 307, 314, 317, 333, 333, 379, 379, 381, 386, 389, 392, 394, 395, 395, 415, 426, 430, 430, 436, 515, 518], "ζ = 1/3*": [68, 68, 75, 75, 80, 82, 82, 86, 86, 86, 100, 111, 112, 117, 138, 145, 145, 151, 151, 172, 172, 186, 186, 208, 234, 234, 257, 257, 262, 271, 283, 283, 292, 299, 324, 332, 332, 357, 357, 379, 379, 385, 385, 387, 397, 400, 409, 409, 430, 430, 448, 465, 465, 489], "ζ = 1/2": [-26, 37, 55, 69, 77, 80, 87, 90, 92, 94, 98, 114, 117, 120, 132, 132, 150, 169, 170, 171, 172, 195, 201, 203, 214, 231, 238, 257, 263, 273, 286, 291, 299, 307, 316, 329, 349, 350, 365, 366, 385, 385, 386, 389, 393, 399, 412, 417, 420, 434, 437, 451, 464, 507]}, "(0, 0, ζ)": {"ζ = 0": [0, 0, 0, 76, 80, 80, 85, 85, 96, 106, 106, 120, 120, 135, 140, 140, 161, 164, 173, 194, 194, 210, 210, 211, 224, 229, 229, 242, 273, 273, 285, 285, 307, 307, 314, 314, 333, 333, 379, 380, 381, 381, 389, 392, 395, 395, 415, 415, 426, 430, 430, 436, 506, 515], "ζ = 1/4*": [23, 23, 35, 65, 65, 86, 86, 96, 96, 106, 106, 122, 122, 130, 137, 137, 159, 171, 173, 197, 197, 202, 208, 208, 231, 234, 234, 241, 264, 264, 290, 290, 302, 302, 319, 319, 331, 331, 379, 379, 384, 384, 389, 392, 393, 393, 418, 418, 427, 428, 428, 434, 510, 516], "ζ = 1/2": [45, 45, 45, 45, 63, 63, 103, 103, 103, 103, 108, 108, 130, 130, 130, 130, 166, 166, 187, 187, 204, 204, 204, 204, 238, 238, 247, 247, 247, 247, 296, 296, 296, 296, 326, 326, 326, 326, 379, 379, 389, 389, 389, 389, 391, 391, 423, 423, 423, 423, 431, 431, 515, 515]}}, "density_of_states": {"bin_width_cm-1": 40, "percent_of_modes": [1, 8, 14, 9, 9, 6, 8, 8, 7, 14, 9, 4, 3], "percent_imaginary": "<0.1"}, "mean_frequency_cm-1": null, "zero_point_energy_meV_per_atom": null, "vibrational_entropy_J_per_K_mol_atoms": null, "isochoric_heat_capacity_J_per_K_mol_atoms": null}, "structure": {"cell": {"a": 5.38, "c": 10.131}, "sites": [["Mg", "2c", "1/3", "2/3", 0.25], ["Sn", "2b", 0, 0, 0], ["V", "2d", "2/3", "1/3", 0.25], ["F", "12i", 0.0132, 0.3668, 0.1429]], "relaxed_in": "r²SCAN+U (U = 1 eV on V)", "starting_structure": "a calculated one from the Alexandria database"}, "ground_state": {"method": "r²SCAN+U", "program": "our DFT code", "energy_above_hull_meV_per_atom": 86, "magnetic_order": "ferromagnetic", "kind_of_order_is_decided_in_this_method": false}, "notes_on_the_results": {"notes": ["There are imaginary modes at 1 of the 4 wavevectors that were calculated. The lowest calculated mode is 26i cm⁻¹ at M. It has 50% of its kinetic energy on F, 24% on Sn and 17% on V. F moves furthest. So the crystal would distort at 0 K, unless zero-point motion prevents it. Heat can make such a structure stable, which harmonic phonons can't show.", "The sums over the modes don't count as values, since they need every mode to be real. With every imaginary mode taken as a real one of the same size, the sums over the zone give a mean frequency of 250 cm⁻¹, a zero-point energy of 46.5 meV per atom, and at 298 K an entropy of 26.7 and a heat capacity of 21.6 J/(K·mol of atoms). The lowest gap in the spectrum runs from 307 to 314 cm⁻¹.", "The forces are those of its calculated ferromagnetic order at 0 K.", "The remaining notes are on the crystal's structure and ground state.", "The magnetic order is undecided, since the lowest states are too close to rank with confidence.", "The gap depends on the order: in r²SCAN+U and on the same k-points, another state, with opposed spins and no net moment, has a gap that is 0.13 eV wider."]}, "run_times": {"this_property": ["Our DFT code, r²SCAN+U single point, 48 runs (spin-polarised): from 12 s (18 atoms, 144 k-points) to 83 s (36 atoms, 72 k-points) on 16 vCPUs (AMD EPYC), summing to 45 min.", "Our DFT code, PBEsol+U single point (18 atoms, 48 k-points, spin-polarised): 11 s on 4 vCPUs (AMD EPYC).", "Our DFT code, PBEsol+U relaxation (18 atoms, 48 k-points, spin-polarised, 6 steps): 20 s on 4 vCPUs (AMD EPYC).", "Our DFT code, PBEsol+U relaxation (18 atoms, 196 k-points, spin-polarised, 2 steps): 9 s on 16 vCPUs (AMD EPYC).", "Our DFT code, PBEsol+U single point with band energies, 3 runs (18 atoms, 196 k-points, spin-polarised): from 9 s to 12 s (both of those: bands at 21 k-points) on 16 vCPUs (AMD EPYC), summing to 31 s.", "Our DFT code, PBEsol+U DFPT permittivity and Born charges with their ground state (18 atoms, 75 k-points, further k-points of its own for the field's response, spin-polarised): 32 s on 16 vCPUs (AMD EPYC).", "phonopy, phonon spectrum and thermal properties from given force constants (18 atoms): 12 s on 4 vCPUs (Intel Xeon).", "phonopy, phonon density of states from given force constants (18 atoms): 5 s on 4 vCPUs (Intel Xeon).", "phonopy, phonon dispersion from given force constants (18 atoms): 2 s on 4 vCPUs (Intel Xeon).", "Together these used 12 vCPU-hours."]}}